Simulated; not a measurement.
{"series": "XPS lines: P in place of the Si on the dangling bonds in a stack of HfO₂/SiO₂ on Si₀.₇₅Ge₀.₂₅(001)", "what_changes": "the site. The atom with the hole differs too, as each member says", "about": "These values are gathered from the members' own records, and the series may have further members that aren't given here. A pair of members is compared in the methods that have both. The methods disagree on it if two put it in opposite orders, each by more than any stated margin, and it's otherwise too close to tell if one is within that margin. Signs are counted likewise. A percentage is null where the mean size is within the margin. Agreement between methods doesn't show that they're right.", "quantities": [{"quantity": "the change that the defect makes in an atom's O 1s binding energy, in eV, with the defect in charge 0", "methods_and_checks": ["XPS binding energies by ΔSCF in VASP 6.6.1, with plane waves to 420 eV and PAW potentials, in the screened hybrid HSE06, the meta-GGA r²SCAN and the GGA PBEsol, each self-consistent. A binding energy is the total energy with one core electron taken from one atom, less the ground state's, with the atoms held. The valence electrons relax about the hole. The hole is spherical and has no spin, and the other core electrons are frozen, so there are no multiplets, spin–orbit splittings, satellites or widths. The structures were relaxed beforehand in our DFT code's HSE06. The runs have the one k-point (¼, ¼, ¼). The electron leaves the cell, and the hole's periodic images are removed by this study's own solution of Komsa and Pasquarello's model, with the layers' calculated optical permittivities. That leaves a lone hole at its nearest interface, with the thick layer on each side going on for ever, and with any layer of under 8.5 Å between them as it is. No layer has free carriers. The defect has the lowest form that a search found near its site, from starts that were built by rule or proposed by learned potentials. It's named as it was built, and its bonds show what it became. Only a few of the added and near atoms have a hole. Most near ones were picked for a bond to an added atom or for the largest change of their potential in our DFT code, so they aren't typical. Each charge has the spin that a search for lower electronic states found in our DFT code, and keeps it with the hole. Of the charges that stayed at the defect, those given are up to three that HSE06 has lowest as the Fermi level crosses the gap of Si₀.₇₅Ge₀.₂₅, with the one at its top, and the neutral one of a bare O vacancy. None under −4 was tried, and those over +4 only for some impurities and added protons. The defect's own images are removed by that model too, with static permittivities, and its cell is lined up with the clean stack at the far atoms. Each binding energy is calculated as a difference from the same line in a gas, and put on an absolute scale by the measured O 1s at 539.9 eV in H₂O (as given in Huang, J. Chem. Theory Comput., 20, 7990, 2024). A shift uses no measured value. The valence edge of Si₀.₇₅Ge₀.₂₅ is its bulk's, at the layer's middle in the clean stack, in each functional's own bands, and a crystal's includes spin–orbit coupling. Its distance from this cell's last filled level is our DFT code's, with r²SCAN's for PBEsol. A measurement from the Fermi level is higher by that level's height over the edge. Against measurements, this study's HSE06 values (r²SCAN's at metals) were off on average by 0.32 eV (28.4%) in 55 shifts of atoms at interfaces or defects (with the right sign in 50 of the 51 of 0.3 eV or more), 0.33 eV (12.1%) in 16 shifts between layers (with the right sign in 16 of the 16 of 0.3 eV or more) and 0.42 eV (42% of a typical shift of 1 eV) in 38 lines counted from another element's or from a metal's Fermi level. Our marks are 25% with nine right signs in ten for each of the first two groups, and 0.5 eV for the third. By those, the first misses. Without GeO₂'s values, whose miss led us to change Ge's PAW file, the first group was 0.29 eV (26.6%) off, and the first misses. 49 more measured values have no calculated one. A measured peak's assignment to a bonding is itself often inferred, and some were measured on another shell, as Ga's and Ge's 3d. Of the shifts in the first two groups, O's 12 were 0.50 eV (32.1%) off. As a test of the frozen core, HSE06's shifts between gas molecules were set against all-electron ΔSCF in PySCF: O 1s was, on average over 15 shifts, 0.02 eV (1%) off. Each value is one atom's, in one small model, and atoms of one bonding differ by a few tenths of an eV in a glass. The core is frozen but for the hole."], "members": [{"member": "a dangling bond on Si, backed by one Ge, one O and one Si, with P in place of the Si (built at H102 and Si91), 0.5 Å into the Si₀.₇₅Ge₀.₂₅ from interface 1: O97, bonded to the added P, with bonds to one P and one Si", "HSE06": 0.09, "r²SCAN": 0.1, "PBEsol": 0.1}, {"member": "a dangling bond on Si, backed by two Ge and one O, with P in place of the Si (built at H114 and Si4), 0.3 Å into the Si₀.₇₅Ge₀.₂₅ from interface 4: O110, bonded to the added P, with bonds to one P and one Si", "HSE06": 0.15, "r²SCAN": 0.17, "PBEsol": 0.18}, {"member": "a dangling bond on Si, backed by two Ge and one Si, with P in place of the Si (built at H116 and Si6), 0.5 Å into the Si₀.₇₅Ge₀.₂₅ from interface 4: O161, 3.5 Å from the defect's centre, with bonds to two Si", "HSE06": -0.14, "r²SCAN": -0.15, "PBEsol": -0.13}], "agreement": {"margin": 0.1, "all methods": {"on_each_member's_sign": {"agree": 2, "disagree": 0, "too_close_to_tell": 1}, "on_each_pair's_order": {"agree": 2, "disagree": 0, "too_close_to_tell": 1}}, "r²SCAN against HSE06": {"on_each_member's_sign": {"agree": 2, "disagree": 0, "too_close_to_tell": 1}, "on_each_pair's_order": {"agree": 2, "disagree": 0, "too_close_to_tell": 1}, "mean_difference": 0.00667, "mean_absolute_difference_as_percent_of_the_mean_size": 10.5, "mean_absolute_difference_in_changes_between_members_as_percent_of_their_mean_size": 10.3}, "PBEsol against HSE06": {"on_each_member's_sign": {"agree": 2, "disagree": 0, "too_close_to_tell": 1}, "on_each_pair's_order": {"agree": 2, "disagree": 0, "too_close_to_tell": 1}, "mean_difference": 0.0167, "mean_absolute_difference_as_percent_of_the_mean_size": 13.2, "mean_absolute_difference_in_changes_between_members_as_percent_of_their_mean_size": 6.9}}}, {"quantity": "the added atom's P 2p₃/₂ binding energy from the valence edge of Si₀.₇₅Ge₀.₂₅, in eV, with the defect in charge 0", "methods_and_checks": ["XPS binding energies by ΔSCF in VASP 6.6.1, with plane waves to 420 eV and PAW potentials, in the screened hybrid HSE06, the meta-GGA r²SCAN and the GGA PBEsol, each self-consistent. A binding energy is the total energy with one core electron taken from one atom, less the ground state's, with the atoms held. The valence electrons relax about the hole. The hole is spherical and has no spin, and the other core electrons are frozen, so there are no multiplets, spin–orbit splittings, satellites or widths. The structures were relaxed beforehand in our DFT code's HSE06. The runs have the one k-point (¼, ¼, ¼). The electron leaves the cell, and the hole's periodic images are removed by this study's own solution of Komsa and Pasquarello's model, with the layers' calculated optical permittivities. That leaves a lone hole at its nearest interface, with the thick layer on each side going on for ever, and with any layer of under 8.5 Å between them as it is. No layer has free carriers. The defect has the lowest form that a search found near its site, from starts that were built by rule or proposed by learned potentials. It's named as it was built, and its bonds show what it became. Only a few of the added and near atoms have a hole. Most near ones were picked for a bond to an added atom or for the largest change of their potential in our DFT code, so they aren't typical. Each charge has the spin that a search for lower electronic states found in our DFT code, and keeps it with the hole. Of the charges that stayed at the defect, those given are up to three that HSE06 has lowest as the Fermi level crosses the gap of Si₀.₇₅Ge₀.₂₅, with the one at its top, and the neutral one of a bare O vacancy. None under −4 was tried, and those over +4 only for some impurities and added protons. The defect's own images are removed by that model too, with static permittivities, and its cell is lined up with the clean stack at the far atoms. Each binding energy is calculated as a difference from the same line in a gas, and put on an absolute scale by the measured P 2p₃/₂ at 136.87 eV in PH₃ (as given in Perry, J. Am. Chem. Soc., 97, 4899, 1975, on an old scale that is probably about 0.2 eV low). A shift uses no measured value. The valence edge of Si₀.₇₅Ge₀.₂₅ is its bulk's, at the layer's middle in the clean stack, in each functional's own bands, and a crystal's includes spin–orbit coupling. Its distance from this cell's last filled level is our DFT code's, with r²SCAN's for PBEsol. A measurement from the Fermi level is higher by that level's height over the edge. Against measurements, this study's HSE06 values (r²SCAN's at metals) were off on average by 0.32 eV (28.4%) in 55 shifts of atoms at interfaces or defects (with the right sign in 50 of the 51 of 0.3 eV or more), 0.33 eV (12.1%) in 16 shifts between layers (with the right sign in 16 of the 16 of 0.3 eV or more) and 0.42 eV (42% of a typical shift of 1 eV) in 38 lines counted from another element's or from a metal's Fermi level. Our marks are 25% with nine right signs in ten for each of the first two groups, and 0.5 eV for the third. By those, the first misses. Without GeO₂'s values, whose miss led us to change Ge's PAW file, the first group was 0.29 eV (26.6%) off, and the first misses. 49 more measured values have no calculated one. A measured peak's assignment to a bonding is itself often inferred, and some were measured on another shell, as Ga's and Ge's 3d. As a test of the frozen core, HSE06's shifts between gas molecules were set against all-electron ΔSCF in PySCF: P 2p was, on average over 2 shifts, 0.44 eV (8%) too large. Each value is one atom's, in one small model, and atoms of one bonding differ by a few tenths of an eV in a glass. The core is frozen but for the hole."], "members": [{"member": "a dangling bond on Si, backed by one Ge, one O and one Si, with P in place of the Si (built at H102 and Si91), 0.5 Å into the Si₀.₇₅Ge₀.₂₅ from interface 1: P290, added, with bonds to one Ge, one O and one Si", "HSE06": 129.74, "r²SCAN": 129.92, "PBEsol": 130.08}, {"member": "a dangling bond on Si, backed by two Ge and one O, with P in place of the Si (built at H114 and Si4), 0.3 Å into the Si₀.₇₅Ge₀.₂₅ from interface 4: P290, added, with bonds to two Ge and one O", "HSE06": 129.79, "r²SCAN": 129.97, "PBEsol": 130.12}, {"member": "a dangling bond on Si, backed by two Ge and one Si, with P in place of the Si (built at H116 and Si6), 0.5 Å into the Si₀.₇₅Ge₀.₂₅ from interface 4: P290, added, with bonds to two Ge and one Si", "HSE06": 128.43, "r²SCAN": 128.59, "PBEsol": 128.86}], "agreement": {"margin": 0.1, "all methods": {"on_each_member's_sign": {"agree": 3, "disagree": 0}, "on_each_pair's_order": {"agree": 2, "disagree": 0, "too_close_to_tell": 1}}, "r²SCAN against HSE06": {"on_each_member's_sign": {"agree": 3, "disagree": 0}, "on_each_pair's_order": {"agree": 2, "disagree": 0, "too_close_to_tell": 1}, "mean_difference": 0.173, "mean_absolute_difference_as_percent_of_the_mean_size": 0.1, "mean_absolute_difference_in_changes_between_members_as_percent_of_their_mean_size": 1.5}, "PBEsol against HSE06": {"on_each_member's_sign": {"agree": 3, "disagree": 0}, "on_each_pair's_order": {"agree": 2, "disagree": 0, "too_close_to_tell": 1}, "mean_difference": 0.367, "mean_absolute_difference_as_percent_of_the_mean_size": 0.3, "mean_absolute_difference_in_changes_between_members_as_percent_of_their_mean_size": 7.4}}}, {"quantity": "the change that the defect makes in an atom's Si 2p binding energy, in eV, with the defect in charge 0", "methods_and_checks": ["XPS binding energies by ΔSCF in VASP 6.6.1, with plane waves to 420 eV and PAW potentials, in the screened hybrid HSE06, the meta-GGA r²SCAN and the GGA PBEsol, each self-consistent. A binding energy is the total energy with one core electron taken from one atom, less the ground state's, with the atoms held. The valence electrons relax about the hole. The hole is spherical and has no spin, and the other core electrons are frozen, so there are no multiplets, spin–orbit splittings, satellites or widths. The structures were relaxed beforehand in our DFT code's HSE06. The runs have the one k-point (¼, ¼, ¼). The electron leaves the cell, and the hole's periodic images are removed by this study's own solution of Komsa and Pasquarello's model, with the layers' calculated optical permittivities. That leaves a lone hole at its nearest interface, with the thick layer on each side going on for ever, and with any layer of under 8.5 Å between them as it is. No layer has free carriers. The defect has the lowest form that a search found near its site, from starts that were built by rule or proposed by learned potentials. It's named as it was built, and its bonds show what it became. Only a few of the added and near atoms have a hole. Most near ones were picked for a bond to an added atom or for the largest change of their potential in our DFT code, so they aren't typical. Each charge has the spin that a search for lower electronic states found in our DFT code, and keeps it with the hole. Of the charges that stayed at the defect, those given are up to three that HSE06 has lowest as the Fermi level crosses the gap of Si₀.₇₅Ge₀.₂₅, with the one at its top, and the neutral one of a bare O vacancy. None under −4 was tried, and those over +4 only for some impurities and added protons. The defect's own images are removed by that model too, with static permittivities, and its cell is lined up with the clean stack at the far atoms. Each binding energy is calculated as a difference from the same line in a gas, and put on an absolute scale by the measured Si 2p at 107.3 eV in SiH₄ (as given in Ozaki, arXiv:1607.05544, 2016). A shift uses no measured value. The valence edge of Si₀.₇₅Ge₀.₂₅ is its bulk's, at the layer's middle in the clean stack, in each functional's own bands, and a crystal's includes spin–orbit coupling. Its distance from this cell's last filled level is our DFT code's, with r²SCAN's for PBEsol. A measurement from the Fermi level is higher by that level's height over the edge. Against measurements, this study's HSE06 values (r²SCAN's at metals) were off on average by 0.32 eV (28.4%) in 55 shifts of atoms at interfaces or defects (with the right sign in 50 of the 51 of 0.3 eV or more), 0.33 eV (12.1%) in 16 shifts between layers (with the right sign in 16 of the 16 of 0.3 eV or more) and 0.42 eV (42% of a typical shift of 1 eV) in 38 lines counted from another element's or from a metal's Fermi level. Our marks are 25% with nine right signs in ten for each of the first two groups, and 0.5 eV for the third. By those, the first misses. Without GeO₂'s values, whose miss led us to change Ge's PAW file, the first group was 0.29 eV (26.6%) off, and the first misses. 49 more measured values have no calculated one. A measured peak's assignment to a bonding is itself often inferred, and some were measured on another shell, as Ga's and Ge's 3d. Of the shifts in the first two groups, Si's 36 were 0.20 eV (10.8%) off. As a test of the frozen core, HSE06's shifts between gas molecules were set against all-electron ΔSCF in PySCF: Si 2p was, on average over 5 shifts, 0.26 eV (12%) too large. Each value is one atom's, in one small model, and atoms of one bonding differ by a few tenths of an eV in a glass. The core is frozen but for the hole."], "members": [{"member": "a dangling bond on Si, backed by one Ge, one O and one Si, with P in place of the Si (built at H102 and Si91), 0.5 Å into the Si₀.₇₅Ge₀.₂₅ from interface 1: Si88, bonded to the added P, with bonds to two Si, one Ge and one P", "HSE06": 0.26, "r²SCAN": 0.26, "PBEsol": 0.23}, {"member": "a dangling bond on Si, backed by two Ge and one Si, with P in place of the Si (built at H116 and Si6), 0.5 Å into the Si₀.₇₅Ge₀.₂₅ from interface 4: Si5, bonded to the added P, with bonds to two Si, one O and one P", "HSE06": 0.17, "r²SCAN": 0.17, "PBEsol": 0.14}], "agreement": {"margin": 0.1, "all methods": {"on_each_member's_sign": {"agree": 2, "disagree": 0}, "on_each_pair's_order": {"agree": 0, "disagree": 0, "too_close_to_tell": 1}}, "r²SCAN against HSE06": {"on_each_member's_sign": {"agree": 2, "disagree": 0}, "on_each_pair's_order": {"agree": 0, "disagree": 0, "too_close_to_tell": 1}, "mean_difference": 0.0, "mean_absolute_difference_as_percent_of_the_mean_size": 0.0, "mean_absolute_difference_in_changes_between_members_as_percent_of_their_mean_size": null}, "PBEsol against HSE06": {"on_each_member's_sign": {"agree": 2, "disagree": 0}, "on_each_pair's_order": {"agree": 0, "disagree": 0, "too_close_to_tell": 1}, "mean_difference": -0.03, "mean_absolute_difference_as_percent_of_the_mean_size": 14.0, "mean_absolute_difference_in_changes_between_members_as_percent_of_their_mean_size": null}}}, {"quantity": "the change that the defect makes in an atom's Ge 2p binding energy, in eV, with the defect in charge 0", "methods_and_checks": ["XPS binding energies by ΔSCF in VASP 6.6.1, with plane waves to 420 eV and PAW potentials, in the screened hybrid HSE06, the meta-GGA r²SCAN and the GGA PBEsol, each self-consistent. A binding energy is the total energy with one core electron taken from one atom, less the ground state's, with the atoms held. The valence electrons relax about the hole. The hole is spherical and has no spin, and the other core electrons are frozen, so there are no multiplets, spin–orbit splittings, satellites or widths. The structures were relaxed beforehand in our DFT code's HSE06. The runs have the one k-point (¼, ¼, ¼). The electron leaves the cell, and the hole's periodic images are removed by this study's own solution of Komsa and Pasquarello's model, with the layers' calculated optical permittivities. That leaves a lone hole at its nearest interface, with the thick layer on each side going on for ever, and with any layer of under 8.5 Å between them as it is. No layer has free carriers. The defect has the lowest form that a search found near its site, from starts that were built by rule or proposed by learned potentials. It's named as it was built, and its bonds show what it became. Only a few of the added and near atoms have a hole. Most near ones were picked for a bond to an added atom or for the largest change of their potential in our DFT code, so they aren't typical. Each charge has the spin that a search for lower electronic states found in our DFT code, and keeps it with the hole. Of the charges that stayed at the defect, those given are up to three that HSE06 has lowest as the Fermi level crosses the gap of Si₀.₇₅Ge₀.₂₅, with the one at its top, and the neutral one of a bare O vacancy. None under −4 was tried, and those over +4 only for some impurities and added protons. The defect's own images are removed by that model too, with static permittivities, and its cell is lined up with the clean stack at the far atoms. Each binding energy is calculated as a difference from the same line in a gas. A shift uses no measured value. The valence edge of Si₀.₇₅Ge₀.₂₅ is its bulk's, at the layer's middle in the clean stack, in each functional's own bands, and a crystal's includes spin–orbit coupling. Its distance from this cell's last filled level is our DFT code's, with r²SCAN's for PBEsol. A measurement from the Fermi level is higher by that level's height over the edge. Against measurements, this study's HSE06 values (r²SCAN's at metals) were off on average by 0.32 eV (28.4%) in 55 shifts of atoms at interfaces or defects (with the right sign in 50 of the 51 of 0.3 eV or more), 0.33 eV (12.1%) in 16 shifts between layers (with the right sign in 16 of the 16 of 0.3 eV or more) and 0.42 eV (42% of a typical shift of 1 eV) in 38 lines counted from another element's or from a metal's Fermi level. Our marks are 25% with nine right signs in ten for each of the first two groups, and 0.5 eV for the third. By those, the first misses. Without GeO₂'s values, whose miss led us to change Ge's PAW file, the first group was 0.29 eV (26.6%) off, and the first misses. 49 more measured values have no calculated one. A measured peak's assignment to a bonding is itself often inferred, and some were measured on another shell, as Ga's and Ge's 3d. Of the shifts in the first two groups, Ge's 5 were 0.70 eV (39%) off, too small. As a test of the frozen core, HSE06's shifts between gas molecules were set against all-electron ΔSCF in PySCF: Ge 2p was, on average over 4 shifts, 0.04 eV (1%) too large. Each value is one atom's, in one small model, and atoms of one bonding differ by a few tenths of an eV in a glass. The core is frozen but for the hole."], "members": [{"member": "a dangling bond on Si, backed by two Ge and one O, with P in place of the Si (built at H114 and Si4), 0.3 Å into the Si₀.₇₅Ge₀.₂₅ from interface 4: Ge15, bonded to the added P, with bonds to two Si, one Ge and one P", "HSE06": 0.15, "r²SCAN": 0.14, "PBEsol": 0.12}, {"member": "a dangling bond on Si, backed by two Ge and one Si, with P in place of the Si (built at H116 and Si6), 0.5 Å into the Si₀.₇₅Ge₀.₂₅ from interface 4: Ge9, bonded to the added P, with bonds to two Si, one Ge and one P", "HSE06": 0.28, "r²SCAN": 0.27, "PBEsol": 0.24}], "agreement": {"margin": 0.1, "all methods": {"on_each_member's_sign": {"agree": 2, "disagree": 0}, "on_each_pair's_order": {"agree": 1, "disagree": 0}}, "r²SCAN against HSE06": {"on_each_member's_sign": {"agree": 2, "disagree": 0}, "on_each_pair's_order": {"agree": 1, "disagree": 0}, "mean_difference": -0.01, "mean_absolute_difference_as_percent_of_the_mean_size": 4.7, "mean_absolute_difference_in_changes_between_members_as_percent_of_their_mean_size": 0.0}, "PBEsol against HSE06": {"on_each_member's_sign": {"agree": 2, "disagree": 0}, "on_each_pair's_order": {"agree": 1, "disagree": 0}, "mean_difference": -0.035, "mean_absolute_difference_as_percent_of_the_mean_size": 16.3, "mean_absolute_difference_in_changes_between_members_as_percent_of_their_mean_size": 7.7}}}]}